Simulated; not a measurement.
{"formula": "VCo2Ni5", "space_group": "Fmm2", "property": "Bader charges", "method": {"name": "r²SCAN, with Bader's analysis of the density", "program": "our DFT code", "known_error": "In our tests on over 100 crystals, our DFT code's and VASP's mean charges of an element differed by 0.01 e in the median, and by about 0.3 e at most, in perchlorates, where our DFT code's match a calculation with all the electrons."}, "notes": ["A Bader charge is not an oxidation state: in a salt it's usually smaller, and in an alloy it also counts how the atoms share the space.", "Our own script averages the atoms' charges, and gives any maximum of the density on a bond between two like atoms of a non-metal or metalloid to those atoms.", "Electrons between the atoms, as in an electride, count as an atom's unless the density has a maximum there.", "The remaining notes are on the crystal's structure and ground state.", "r²SCAN puts the magnetic metals Cr, Fe and Co too low in energy beside many of their compounds, so one that has been made can seem unstable, most of all where that element is among its competing phases.", "r²SCAN can give a metal moments that are too large, or that the real one lacks, and can choose the wrong order."], "structure": {"cell": {"a": 4.899, "b": 8.117, "c": 8.706}, "sites": [["V", "4a", 0, 0, 0], ["Co", "8c", 0, 0.252, 0.1599], ["Ni", "4a", 0, 0, 0.4969], ["Ni", "8b", 0.25, 0.25, 0.4087], ["Ni", "8d", 0.2485, 0, 0.2493]], "relaxed_in": "r²SCAN", "starting_structure": "a calculated one from the Alexandria database"}, "values": {"mean_charges_e": {"V": 1.1, "Co": 0.1, "Ni": -0.26}, "mean_basin_volumes_Å3": {"V": 9.2, "Co": 10.7, "Ni": 11.2}}, "ground_state": {"method": "r²SCAN", "program": "our DFT code", "energy_above_hull_meV_per_atom": 90, "magnetic_order": "ferrimagnetic"}, "run_times": {"this_property": ["Our DFT code, r²SCAN single point with Bader charges (8 atoms, 960 k-points, spin-polarised): 2.1 min on 16 vCPUs (Intel Xeon)."]}}